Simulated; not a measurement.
{"series": "Core levels after a step on hydroxylated α-Al₂O₃(0001), with 15.3 bridging OH per nm²: M(C₅H₅)₂ binds at O–H and loses Cp as CpH", "what_changes": "the central atom M", "about": "These values are gathered from the members' own records, and the series may have further members that aren't given here. A pair of members is compared in the methods that have both. The methods disagree on it if two put it in opposite orders, each by more than any stated margin, and it's otherwise too close to tell if one is within that margin. Signs are counted likewise. A percentage is null where the mean size is within the margin. Agreement between methods doesn't show that they're right.", "quantities": [{"quantity": "C 1s binding energy from the clean face's vacuum level, in eV", "methods_and_checks": ["Plane-wave PAW DFT in VASP 6.6.1, as the difference of total energies with and without a core hole, corrected on a surface for the hole's periodic images. Each functional takes the same structure, which r²SCAN+rVV10 in our DFT code relaxed, mostly from a learned potential's proposal. Each element's binding energies are tied to one measured line, so the functionals' agreement on their size shows little, and it's their changes between members that test them. The runs have a frozen core, and on our test molecules r²SCAN's 2p shifts of Al, Si, P and S were on average 6 to 7% larger than all-electron PySCF's, by up to 0.6 eV, and some metals' were off by as large a share or more. A small shift whose initial- and final-state parts nearly cancel can be off by a larger one. A member with unlike atoms of an element gives the sort that its note names. Unless the quantity names an element, that atom can be of another element from one member to the next, as the one that binds comes first. Outside metals each face has its own zero, its vacuum level, so a change of binding energy between faces includes that of their potentials, and spectra wouldn't show it as it stands. Members can differ in their site and coverage, and their own records have the known errors."], "members": [{"member": "Co", "note": "1s of C in C5H5Co, bonded to H, 2 C and Co; its own record has a doubt; its sort is unchecked against measurements", "r²SCAN": 288.38, "HSE06": 288.49, "PBEsol": 288.4}, {"member": "Mg", "note": "1s of C in C5H5Mg, bonded to H, 2 C and Mg; its sort is unchecked against measurements", "r²SCAN": 288.16, "HSE06": 288.19, "PBEsol": 288.25}, {"member": "Ni", "note": "1s of C in C5H5Ni, bonded to H, 2 C and Ni; its sort is unchecked against measurements", "r²SCAN": 288.54, "HSE06": 288.64, "PBEsol": 288.62}, {"member": "Ru", "note": "1s of C in C5H5Ru, bonded to H, 2 C and Ru; its sort is unchecked against measurements", "r²SCAN": 289.07, "HSE06": 289.23, "PBEsol": 289.11}], "agreement": {"margin": 0.1, "all methods": {"on_each_member's_sign": {"agree": 4, "disagree": 0}, "on_each_pair's_order": {"agree": 6, "disagree": 0}}, "HSE06 against r²SCAN": {"on_each_member's_sign": {"agree": 4, "disagree": 0}, "on_each_pair's_order": {"agree": 6, "disagree": 0}, "mean_difference": 0.1, "mean_absolute_difference_as_percent_of_the_mean_size": 0.0, "mean_absolute_difference_in_changes_between_members_as_percent_of_their_mean_size": 13.8}, "PBEsol against r²SCAN": {"on_each_member's_sign": {"agree": 4, "disagree": 0}, "on_each_pair's_order": {"agree": 6, "disagree": 0}, "mean_difference": 0.0575, "mean_absolute_difference_as_percent_of_the_mean_size": 0.0, "mean_absolute_difference_in_changes_between_members_as_percent_of_their_mean_size": 8.7}}}, {"quantity": "shift from the substrate's own line, of a surface atom that the species has changed, in eV", "methods_and_checks": ["Plane-wave PAW DFT in VASP 6.6.1, as the difference of total energies with and without a core hole, corrected on a surface for the hole's periodic images. Each functional takes the same structure, which r²SCAN+rVV10 in our DFT code relaxed, mostly from a learned potential's proposal. Each element's binding energies are tied to one measured line, so the functionals' agreement on their size shows little, and it's their changes between members that test them. The runs have a frozen core, and on our test molecules r²SCAN's 2p shifts of Al, Si, P and S were on average 6 to 7% larger than all-electron PySCF's, by up to 0.6 eV, and some metals' were off by as large a share or more. A small shift whose initial- and final-state parts nearly cancel can be off by a larger one. A member with unlike atoms of an element gives the sort that its note names. Unless the quantity names an element, that atom can be of another element from one member to the next, as the one that binds comes first. Outside metals each face has its own zero, its vacuum level, so a change of binding energy between faces includes that of their potentials, and spectra wouldn't show it as it stands. Members can differ in their site and coverage, and their own records have the known errors."], "members": [{"member": "Co", "note": "1s of surface O bonded to 2 Al, and to Co of the species; its own record has a doubt; its sort is unchecked against measurements", "r²SCAN": -1.14, "HSE06": -1.13, "PBEsol": -1.05}, {"member": "Mg", "note": "1s of surface O bonded to 2 Al, and to Mg of the species; its sort is unchecked against measurements", "r²SCAN": -1.21, "HSE06": -1.21, "PBEsol": -1.15}, {"member": "Ni", "note": "1s of surface O bonded to 2 Al, and to Ni of the species; its sort is unchecked against measurements", "r²SCAN": -1.35, "HSE06": -1.32, "PBEsol": -1.28}, {"member": "Ru", "note": "1s of surface O bonded to 2 Al, and to Ru of the species; its sort is unchecked against measurements", "r²SCAN": -1.13, "HSE06": -1.14, "PBEsol": -0.98}], "agreement": {"margin": 0.1, "all methods": {"on_each_member's_sign": {"agree": 4, "disagree": 0}, "on_each_pair's_order": {"agree": 3, "disagree": 0, "too_close_to_tell": 3}}, "HSE06 against r²SCAN": {"on_each_member's_sign": {"agree": 4, "disagree": 0}, "on_each_pair's_order": {"agree": 3, "disagree": 0, "too_close_to_tell": 3}, "mean_difference": 0.0075, "mean_absolute_difference_as_percent_of_the_mean_size": 1.0, "mean_absolute_difference_in_changes_between_members_as_percent_of_their_mean_size": 17.8}, "PBEsol against r²SCAN": {"on_each_member's_sign": {"agree": 4, "disagree": 0}, "on_each_pair's_order": {"agree": 3, "disagree": 0, "too_close_to_tell": 3}, "mean_difference": 0.0925, "mean_absolute_difference_as_percent_of_the_mean_size": 7.7, "mean_absolute_difference_in_changes_between_members_as_percent_of_their_mean_size": 39.7}}}]}